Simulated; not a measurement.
{"formula": "SiS2", "space_group": "Ibam", "property": "refractive index and optical absorption", "method": {"name": "r²SCAN+rVV10 by independent particles, moved to HSE06's gap, without excitons, local fields, phonons or spin–orbit coupling", "program": "dft", "known_error": "In our tests on 54 crystals with direct gaps over 1.2 eV, it missed the refractive index measured below the gap by 3% on average, while Abbe numbers were about a quarter too high, and absorption near the edge was often only half the measured."}, "notes": ["Local fields would lower the index and the absorption most for light polarised perpendicular to its chains.", "The onsets share the error of HSE06's gap. In our tests on 150 semiconductors to which it gave 1 to 4 eV, HSE06 missed the measured gap by 0.3 eV on average, and was up to about 1 eV too narrow in ionic ones.", "Coordinates of k are in the reciprocal axes of the conventional cell.", "The remaining notes are on the crystal's structure and ground state.", "The crystal lies 7 meV per atom above another structure of this formula, one from the Materials Project in space group P2_1/c, whose strongest bonds, judged by their lengths, form layers.", "A real form can lie above another if it is made at high pressure or temperature. DFT can also misrank two forms, as r²SCAN puts rutile above anatase, and hcp Co above bcc.", "The gap in r²SCAN+rVV10 is typically 20 to 30% too narrow, by our tests."], "caution": "The crystal's structure or ground state is in some doubt; see the notes after the results.", "structure": {"cell": {"a": 5.537, "b": 9.542, "c": 5.524}, "sites": [["Si", "4a", 0, 0, 0.25], ["S", "8j", 0.211, 0.1185, 0]], "relaxed_in": "r²SCAN+rVV10", "starting_structure": "a calculated one from the Alexandria database"}, "values": {"refractive_index_at_long_wavelengths": 2.07, "electronic_permittivity": 4.3, "refractive_index_at_589_nm": 2.13, "refractive_index_at_589_nm_by_polarisation": {"along a": 2.06, "along b": 2.06, "along c": 2.27}, "birefringence_at_long_wavelengths": 0.198, "birefringence_at_589_nm": 0.215, "abbe_number": 27, "onset_of_direct_absorption_at_1_per_μm_eV": 4.59, "onset_above_band_gap_eV": 0.74, "onset_of_direct_absorption_at_10_per_μm_eV": 5.16, "direct_absorption_at_589_nm_per_μm": 0, "efficiency_of_an_ideal_solar_cell_0.5_μm_thick_by_direct_absorption_percent": 0.0}, "ground_state": {"method": "r²SCAN+rVV10", "program": "dft", "energy_above_hull_meV_per_atom": 7, "magnetic_order": "none"}, "notes_on_the_results": {"notes": ["Every transition is moved up by 0.77 eV, which makes the least direct gap 4.21 eV, as in HSE06. The band gap in HSE06 is 3.84 eV, and without phonons nothing is absorbed between the two.", "The transition across r²SCAN+rVV10's least direct gap, at the zone-boundary point k = (0, 1, 0), is weak: its Kane energy 2|p|²/m is 0.02 eV, as a mean over polarisations (0.00 along a, 0.00 along b and 0.06 along c). The first transition at that point whose mean Kane energy is 1 eV or more lies 1.08 eV higher.", "Direct absorption that is under 1 per μm, but can still matter in a thick piece, begins at the least direct gap of 4.21 eV.", "Some polarisation reaches 1 per μm at 4.44 eV, and at 4.80 eV all of them do, a spread of 0.35 eV. By axis, it is first reached at 4.66 eV along a, 4.44 eV along b and 4.80 eV along c.", "Up to 11 eV, the mean ε₂, smoothed, has peaks of 1.8 at 5.6 eV, 8.0 at 6.8 eV and 10 at 8.1 eV.", "The remaining notes are on the crystal's structure and ground state.", "The crystal's relaxation moved far from the starting structure."]}, "run_times": {"this_property": ["HSE06 single point with band energies (6 atoms, 32 k-points, bands at 2 k-points): 12 s on 16 vCPUs (AMD EPYC).", "r²SCAN+rVV10 single point with independent-particle optics, 2 runs (6 atoms, 5×5×5 k-mesh): 9 s (1 k-point for the optics, 13 empty bands) and 28 s (28 empty bands) on 4 vCPUs (AMD EPYC).", "Together these used 5.7 vCPU-minutes."]}}